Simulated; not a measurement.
{"formula": "SmBO3", "space_group": "P-1", "property": "point defect", "of": {"defect": "interstitial O"}, "method": {"name": "HSE06 supercell at one k-point, with the atoms held where r²SCAN left them after a search in PBEsol, and corrected for its size", "program": "VASP 6.6.1, with our DFT code for the band gap and the permittivities, and pydefect 0.10.1 for the correction"}, "notes": ["Charges from 0 to −2 were calculated, in a supercell of 100 atoms whose images lie 10.3 Å apart. There, at one mean-value k-point, away from Γ, VASP relaxed nine defect structures with PBEsol, and then, with r²SCAN, the best at each charge that the defect held. A relaxation stops, often at its first step in the second functional, once it is predicted to gain under 4 meV more in the first or 8 meV in the second, and that gain is counted. One that runs out of steps may have up to 50 meV left. The size correction (after Kumagai and Oba) uses a static permittivity of 9.7 to 14.3 by axis.", "Only its likeliest places were calculated, so a lower one may have been missed. Only the nearest neighbours are listed, so longer bonds may be left out.", "The remaining notes are on the crystal's structure and ground state.", "A measured crystal that otherwise matches it is reported with a distortion to a lower symmetry, which the calculated one lacks.", "A real form can lie above another if it is made at high pressure or temperature. DFT can also misrank two forms, as r²SCAN puts rutile above anatase, and hcp Co above bcc.", "Sm is calculated as trivalent, with its 4f electrons held in the core, so their moment and levels are left out. Its PAW file is pslibrary's, regenerated with an added f projector that was set by agreement with VASP.", "Sm's empty 4f level may really lie below the conduction band, and narrow the gap.", "The gap in r²SCAN is usually too narrow, unless a real 4f level lies inside it."], "caution": "Some of these results are doubtful; see the notes after them.", "values": {"host_band_gap_eV": 6.97, "stable_charges": [0, -2], "further_charges_may_be_stable": true, "transition_levels": [{"charges": "0/-2", "above_valence_band_eV": 2.32, "below_conduction_band_eV": 4.65}]}, "structure": {"cell": {"a": 6.234, "b": 6.487, "c": 6.492, "alpha": 93.09, "beta": 107.91, "gamma": 107.44}, "sites": [["Sm", "2i", 0.0589, 0.3455, 0.271], ["Sm", "2i", 0.4377, 0.2178, 0.8133], ["B", "2i", 0.0228, 0.7861, 0.2405], ["B", "2i", 0.4905, 0.2712, 0.2763], ["O", "2i", 0.0304, 0.0261, 0.7706], ["O", "2i", 0.0891, 0.3636, 0.6464], ["O", "2i", 0.1499, 0.717, 0.1281], ["O", "2i", 0.3752, 0.3845, 0.1279], ["O", "2i", 0.3781, 0.8343, 0.7971], ["O", "2i", 0.4541, 0.2661, 0.4708]], "relaxed_in": "r²SCAN", "starting_structure": "a measured one from the Crystallography Open Database"}, "ground_state": {"method": "r²SCAN", "program": "our DFT code", "energy_above_hull_meV_per_atom": 10, "magnetic_order_without_4f_moments": "none"}, "notes_on_the_results": {"notes": ["VASP then ran HSE06 on three of the defect's structures and on the perfect cell, with the atoms held. Those are the states that were stable in r²SCAN or might become so, and the hybrid hasn't tested any other charge. The valence-band top is the perfect cell's highest level, moved by r²SCAN's step from its k-point to the true top, and the gap of 7.0 eV is HSE06's by our DFT code. The 4f electrons of Sm are held in the core, so any band edge, level or trapping that they would bring is left out.", "As the Fermi level rises through the gap, the defect's charge goes from 0 to −2. (0/−2) lies 2.32 eV above the valence-band top and 4.65 eV below the conduction-band bottom. It takes more than one electron at once, but there the charge −1 lies 0.00 eV higher, so near that a negative U isn't shown. No positive state was found to be stable in the gap.", "Counting from the valence-band top, the study from r²SCAN's energies, in the same gap, has (0/−1) at 2.00 eV; (−1/−2) at 2.39 eV.", "At a charge of −2, it has 1 B at 1.44 Å, and 2 O atoms have moved 0.7 to 0.9 Å away from it. At a charge of 0, it has 1 B at 1.40 Å and 1 O at 1.47 Å.", "At a charge of 0, HSE06 leaves a force of 0.9 eV/Å, net of any in the perfect cell, on an atom, so that state might gain up to some tenths of an eV by relaxing.", "No run was made at a positive charge, since the search stops where PBEsol shows no level of the defect's own for more holes, so such a state isn't ruled out.", "HSE06 often makes so wide a gap too narrow, by a few tenths of an eV or, in the widest, by over 2 eV, so levels may lie further from one edge or both than is given, and one just inside the true gap may be missed.", "The remaining notes are on the crystal's structure and ground state.", "The crystal's relaxation began in space group P1 with 20 atoms in the primitive cell, and ended within 0.03 Å of the higher symmetry of space group P-1.", "The crystal lies 10 meV per atom above another structure of this formula, one built by analogy with a form of GdBO₃, in space group C2/c."], "on_the_method": {"known_error": "This sort of defect wasn't checked systematically, but donors' levels deeper than 0.1 eV were 0.3 eV from measured ones on average, and anion vacancies' 0.5 eV."}}, "run_times": {"this_property": ["Our DFT code, r²SCAN single point (20 atoms, 48 k-points): 20 s on 4 vCPUs (Intel Xeon).", "Our DFT code, HSE06 single point with band energies (20 atoms, 3×3×3 k-mesh, bands at 4 k-points): 2.5 min on 16 vCPUs (Intel Xeon).", "Our DFT code, r²SCAN single point with band energies (20 atoms, 100 k-points, bands at 4 k-points): 6 s on 16 vCPUs (AMD EPYC).", "Our DFT code, r²SCAN DFPT Γ-point phonons, permittivity and Born charges with their ground state (20 atoms, 48 k-points): 15 min on 16 vCPUs (AMD EPYC).", "pydefect, finite-size charge corrections, 8 runs: 2 to 4 s each on 4 vCPUs, summing to 21 s.", "Its runs, timed or not, include those on the perfect crystal, and the semilocal search for the defect's structures."]}}